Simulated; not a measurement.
{"formula": "Au8Sn3", "space_group": "C2/m", "property": "orbital make-up of the electronic states", "method": {"name": "r²SCAN, with Löwdin's projections of the states", "program": "our DFT code", "known_error": "In our tests on 61 crystals, our DFT code and VASP agreed within 0.05 eV on a centre and 1 point on a share nine times in ten, but another choice of orbitals often changes a share by 10 to 60% of itself, and typically moves a centre by 0.1 eV, or by 0.3 for an early metal's d and 0.7 for a metal's p."}, "notes": ["Our DFT code projects the states on free atoms' orbitals, made orthogonal by Löwdin's method, and our own script averages over energy, so counts and shares are approximate.", "A shell's centre is the mean energy of the middle 80% of its filled states, over all its element's atoms, and its marks are the means around their 10% and 90% points. Its count includes its share of the bonds, so a formally empty shell has one too.", "Energies are from the Fermi level, and states are counted down to −12 eV, or −17 for Sn 5s and Sn 5p. A shell may have gaps between its marks, so its centre is a mean and needn't be a level. Weight in a distant band can pull a mark far out, and the centre too.", "Densities of states are of both spins, and are converged to about 5%, except beside narrow peaks and in dips. Those at the Fermi level are averaged over about 0.1 eV, so beside a steep edge they take in its tail.", "The rest of the states lies in shells that aren't named, such as most elements' outer s, or in no orbital, as between the atoms. Most metals' empty p shells aren't projected on, so their neighbours' counts and shares take in part of that weight.", "These states are calculated without spin–orbit coupling, which would split Au 5d and Sn 5p."], "structure": {"cell": {"a": 8.466, "b": 5.088, "c": 10.463, "beta": 98.84}, "sites": [["Au", "4i", 0.0873, 0, 0.7286], ["Au", "4i", 0.1789, 0, 0.4623], ["Au", "4i", 0.2624, 0, 0.2031], ["Au", "4i", 0.3396, 0, 0.9395], ["Sn", "2a", 0, 0, 0], ["Sn", "4i", 0.4154, 0, 0.6778]], "relaxed_in": "r²SCAN", "starting_structure": "a calculated one from the Alexandria database"}, "values": {"filled_shells": {"Au 5d": {"electrons_per_atom": 9.7, "centre_eV": -4.55, "lower_mark_eV": -6.2, "upper_mark_eV": -2.8}, "Sn 5s": {"electrons_per_atom": 1.7, "centre_eV": -7.24, "lower_mark_eV": -9.8, "upper_mark_eV": -1.3}, "Sn 5p": {"electrons_per_atom": 2.7, "centre_eV": -3.95, "lower_mark_eV": -7.0, "upper_mark_eV": -0.6}}, "states_at_the_fermi_level_per_eV_per_atom": 0.28, "mean_states_per_eV_per_atom_in_ranges_from_the_fermi_level": {"−1.5 to 0 eV": 0.35, "−0.3 to 0 eV": 0.32, "0 to 0.3 eV": 0.26, "0 to 1.5 eV": 0.31}, "shares_at_the_fermi_level_percent": {"Sn 5p": 38, "Au 5d": 20, "Sn 5s": 7, "the rest": 34}, "states_at_the_fermi_level_per_eV_per_atom_of_its_element": {"Au 5d": 0.078, "Sn 5s": 0.072, "Sn 5p": 0.39}}, "ground_state": {"method": "r²SCAN", "program": "our DFT code", "energy_above_hull_meV_per_atom": 53, "magnetic_order": "none"}, "notes_on_the_results": {"notes": ["Within 1.5 eV of the Fermi level the density of states, per eV and atom and averaged over about 0.1 eV, is highest (0.41) at the lower end of that range. Within 1.5 eV of the Fermi level it is lowest (0.26) at +0.10 eV.", "The remaining notes are on the crystal's structure and ground state.", "The crystal's relaxation began in space group P-1 with 11 atoms in the primitive cell, and ended within 0.03 Å of the higher symmetry of space group C2/m."]}, "run_times": {"this_property": ["Our DFT code, r²SCAN single point with density of states (11 atoms, 256 k-points, 1,575-point k-mesh for the density of states): 68 s on 16 vCPUs (AMD EPYC)."]}}